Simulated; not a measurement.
{"material": "amorphous Sb₂₈Se₅₂S₂₀", "family": "selector and phase-change alloys", "design": {"base": "Se", "second": "S", "second_percent": 20, "third": "Sb", "third_percent": 28, "fourth": null, "fourth_percent": 0}, "nominal_atomic_percent": {"S": 20.0, "Sb": 28.0, "Se": 52.0}, "method": "One cell of this glass. A learned potential (a NEP) made a melt of about 100 atoms at 1400 K. The DFT code then cooled it on r²SCAN+rVV10's own forces, from 1200 to 300 K at 14 K/ps under 0.3 GPa, at Γ, with large-core PAW datasets, a cutoff of 300 eV, a smearing of 0.15 eV, steps of 7 fs and a loose convergence of the electrons. It then relaxed the atoms and the volume at 0 K, with its usual datasets. One cell's values scatter about the glass's. The load was chosen to bring six trial glasses near their measured densities when a learned potential cooled them. So fast a quench leaves more disorder than a real glass has, and the composition may really crystallise or unmix. The DFT code calculated the cells in r²SCAN+rVV10 at Γ, without spin. A cell counts as relaxed if no force is over 0.15 eV/Å. A learned potential proposes how the ions follow a strain or a field, and directions in which it slides are pinned. That can leave one cell's modulus a fifth too high. The moduli are Voigt's averages, an upper bound. Neighbours are counted within 0.4 Å of the sum of their covalent radii but not across four-membered rings, and their means are over the atoms. The mean bond length averages each kind of bond's median. The formation energy is from the elements' crystals, in the same build and at the same cutoff but on their own k-meshes, with no correction. The electrons' responses are plain r²SCAN's. ε∞ and the Born charges are by perturbation theory, on a shifted 2×2×2 mesh. The spectrum is the DFT code's, of independent electrons on a 2×2×2 mesh, with the empty bands raised by HSE06's shift. Tauc's line is fitted where α is 100,000 to 400,000 per cm. The index is at 1550 nm, from that spectrum alone. The index leaves out the defects' absorption, below the Tauc gap or under 0.25 eV in r²SCAN. From that cut up to the foot of the range of Tauc's fit, or to 0.2 eV above the cut if that is higher, ε₂ is capped by a curve of Tauc's form, (1 − cut/E)², which is scaled to meet the spectrum there, so that ε₂ falls to zero with no step. That shape is a choice. The cut, and the share of ε₂ that the cap keeps, are the whole glass's. A nearly gapless cell's index can be a fifth from the others'. In plain r²SCAN this cell's gap is 1.38 eV at Γ, but 1.25 eV on the spectrum's mesh, so a gap at Γ overstates its band gap.", "check_against_measurements": "None of these values has been checked against measurements.", "atoms_in_the_cell": {"S": 20, "Sb": 28, "Se": 52}, "density_g_per_cm3": 4.557, "youngs_modulus_gpa": null, "mean_coordination": 2.34, "mean_bond_length_angstrom": 2.512, "formation_energy_ev_per_atom": -0.109, "static_dielectric_constant": 16.293, "refractive_index": 2.886, "tauc_gap_ev": null, "bulk_modulus_gpa": null, "shear_modulus_gpa": null, "electronic_dielectric_constant": 8.547, "hse06_gap_between_levels_at_gamma_ev": 1.836, "failures": [], "structure_relaxed_by_dft": {"cubic_cell_side_angstrom": 14.378, "positions_angstrom": {"S": [[1.068, 7.952, 7.006], [14.373, 8.359, 10.005], [9.191, 11.427, 3.035], [5.193, 11.63, 4.883], [4.549, 13.847, 8.992], [10.555, 2.915, 6.838], [12.579, 13.756, 6.921], [5.736, 8.205, 1.078], [7.398, 3.929, 8.128], [1.843, 5.289, 9.364], [5.034, 5.014, 5.072], [12.637, 1.935, 4.228], [13.353, 6.107, 12.234], [5.325, 3.009, 13.05], [8.469, 3.935, 12.061], [5.159, 1.867, 3.542], [13.675, 5.285, 2.694], [10.81, 7.758, 10.197], [4.218, 2.796, 7.75], [8.303, 0.566, 8.083]], "Sb": [[2.523, 4.555, 7.16], [3.883, 11.952, 10.455], [13.431, 13.342, 10.971], [3.003, 3.309, 1.228], [9.105, 9.45, 10.676], [4.116, 12.829, 3.014], [7.715, 7.098, 2.203], [1.408, 5.904, 3.744], [13.43, 7.807, 5.453], [12.583, 4.11, 6.162], [6.345, 7.073, 9.234], [14.18, 3.947, 9.646], [2.463, 0.723, 8.571], [10.855, 12.585, 5.607], [6.58, 5.293, 12.978], [13.944, 14.257, 4.946], [9.03, 3.493, 2.7], [14.062, 10.228, 8.438], [13.943, 2.728, 2.243], [12.649, 8.496, 11.699], [9.819, 4.513, 8.556], [7.266, 4.113, 5.698], [11.469, 6.935, 1.213], [2.593, 9.468, 0.108], [0.72, 6.419, 14.12], [7.071, 11.711, 8.234], [2.685, 9.172, 5.624], [4.993, 2.717, 10.197]], "Se": [[11.047, 13.857, 13.163], [9.63, 0.38, 4.73], [4.447, 6.367, 6.769], [6.951, 4.596, 1.574], [2.601, 1.923, 10.897], [11.145, 1.433, 11.914], [4.083, 0.362, 4.8], [9.609, 9.394, 3.837], [8.277, 9.375, 8.198], [3.724, 12.945, 12.916], [11.965, 0.782, 9.756], [6.789, 1.329, 13.28], [7.646, 0.271, 5.996], [4.741, 8.322, 3.074], [1.154, 3.855, 13.813], [9.955, 6.603, 6.964], [4.893, 5.353, 10.807], [10.325, 2.525, 0.64], [8.943, 11.024, 13.749], [10.308, 5.681, 3.224], [12.669, 5.662, 8.386], [7.911, 6.644, 5.814], [9.35, 13.039, 8.566], [0.776, 10.614, 13.043], [7.176, 7.935, 11.604], [3.017, 6.018, 1.725], [11.589, 4.218, 14.08], [1.703, 11.907, 3.38], [0.003, 2.571, 7.378], [14.05, 12.085, 0.151], [1.122, 12.943, 9.489], [3.978, 8.253, 9.327], [6.518, 11.653, 10.724], [1.525, 0.611, 1.484], [7.744, 11.283, 1.409], [1.614, 11.563, 5.702], [2.619, 7.576, 12.709], [6.804, 0.76, 2.568], [12.142, 9.625, 6.752], [11.778, 8.96, 3.018], [0.302, 14.274, 13.959], [4.657, 10.931, 13.717], [6.192, 9.74, 4.302], [8.857, 13.024, 12.552], [12.505, 12.675, 3.535], [1.803, 2.997, 3.586], [4.078, 10.036, 7.812], [12.153, 11.284, 9.99], [10.325, 5.063, 12.111], [0.644, 8.552, 3.443], [5.743, 0.043, 0.511], [9.197, 7.635, 0.138]]}}, "notes_on_the_results": {"why_null": "Values of tauc_gap_ev that aren't known to be sound are left out. Values of youngs_modulus_gpa, bulk_modulus_gpa and shear_modulus_gpa that aren't known to be sound are left out."}, "run_times": ["melt and quench on a learned NEP in LAMMPS, and an anneal on PET-MAD-S 1.6, of which only 4 hot melts are used here, 6 runs (100 atoms): 954 to 1,348 s each on 4 vCPUs (AMD EPYC).", "r²SCAN+rVV10 dynamics in the DFT code, for one of a quench's four stages, 16 runs (100 atoms): 227 to 388 s each on one H100.", "r²SCAN+rVV10 relaxation, 4 runs (100 atoms): 76 to 147 s each on 8 vCPUs (AMD EPYC).", "r²SCAN optical spectrum and HSE06 levels in the DFT code, 4 runs (100 atoms): 124 to 379 s each on 16 vCPUs (AMD EPYC, Intel Xeon).", "r²SCAN+rVV10 elastic constants in the DFT code, with the ions' moves proposed by the learned potential PET-MAD-S 1.6, 4 runs (100 atoms): 248 to 333 s each on 16 vCPUs (AMD EPYC, Intel Xeon).", "r²SCAN response to a field in the DFT code, 4 runs (100 atoms): 19 to 20 s each on one H100.", "r²SCAN+rVV10 force constants in the DFT code, along moves proposed by the learned potential PET-MAD-S 1.6, 4 runs (100 atoms): 120 to 163 s each on 16 vCPUs (AMD EPYC)."]}